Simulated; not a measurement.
{"formula": "ZnAl2O4", "space_group": "Fd-3m", "property": "point defect", "of": {"defect": "Zn vacancy"}, "method": {"name": "HSE06 supercell at one k-point, with the atoms relaxed from where r²SCAN left them after a search in PBEsol, and corrected for its size, with r²SCAN's changes of energy in a larger supercell of 182 atoms", "program": "VASP 6.6.1, with our DFT code for the band gap and the permittivities, and pydefect 0.10.1 for the correction", "known_error": "This sort of defect wasn't checked systematically, but donors' levels deeper than 0.1 eV were 0.3 eV from measured ones on average, and anion vacancies' 0.5 eV; it binds localised holes less deeply than our study in r²SCAN, by up to 2 eV in the widest gaps; those tests had no larger supercell and no relaxation in the hybrid."}, "notes": ["VASP then relaxed the perfect cell and eight of the defect's structures in HSE06, on the same lattice. The perfect cell's atoms hardly moved. The valence-band top is the perfect cell's highest level, moved by r²SCAN's step from its k-point to the true top, and the gap of 6.0 eV is HSE06's by our DFT code.", "At a charge of 0 or above, the vacancy's holes can bond the anions around it in many ways. So further starting structures brought those anions together, or moved one towards the empty site. The most promising new structures, if any, were also relaxed in r²SCAN, and count where it finds them clearly lower. A still lower one isn't ruled out.", "Each charge's spin was chosen at a k-point that splits degenerate levels, and in PBEsol unless another came close there, so a higher one may be the true one. Only the nearest neighbours are listed, so longer bonds may be left out.", "The remaining notes are on the crystal's structure and ground state.", "The gap in r²SCAN is typically 20 to 30% too narrow, by our tests."], "caution": "Some of these results are doubtful; see the notes after them.", "structure": {"origin_choice": 2, "cell": {"a": 8.079}, "sites": [["Zn", "8a", 0.125, 0.125, 0.125], ["Al", "16d", 0.5, 0.5, 0.5], ["O", "32e", 0.2641, 0.2641, 0.2641]], "relaxed_in": "r²SCAN", "starting_structure": "a measured one from the Crystallography Open Database"}, "values": {"host_band_gap_eV": 5.99, "stable_charges": null, "transition_levels": [{"charges": "+4/+2", "above_valence_band_eV": null, "below_conduction_band_eV": null}, {"charges": "+2/-1", "above_valence_band_eV": null, "below_conduction_band_eV": null}, {"charges": "-1/-2", "above_valence_band_eV": 1.66, "below_conduction_band_eV": 4.33}], "capture_of_a_carrier": {"charge_before": -1, "captures": "electron", "zero_phonon_line_eV": 4.33, "relaxation_energy_eV": 1.29, "mean_phonon_energy_meV": 78, "huang_rhys_factor": 16.5, "classical_barrier_to_nonradiative_capture_eV": 1.79, "emission_peak_if_radiative_eV": 3.04, "emission_width_at_300_K_eV": 0.79}}, "ground_state": {"method": "r²SCAN", "program": "our DFT code", "energy_above_hull_meV_per_atom": 0, "magnetic_order": "none"}, "notes_on_the_results": {"notes": ["Charges from +4 to −2 were calculated, in a supercell of 84 atoms whose images lie 9.9 Å apart. There, at one mean-value k-point, away from Γ, VASP relaxed 41 defect structures with PBEsol, and then, with r²SCAN, the best at each charge that the defect held. A relaxation stops, often at its first step in the second functional, once it is predicted to gain under 4 meV more in the first or 8 meV in the second, and that gain is counted. One that runs out of steps may have up to 50 meV left. The size correction (after Kumagai and Oba) uses a static permittivity of 8.6.", "With r²SCAN, VASP also relaxed the states that are stable or nearly so in a larger supercell, of 182 atoms whose images lie 12.8 Å apart, and corrected them likewise. That changed their energies by +0.01 eV at +4, +0.05 eV at +2, +0.06 eV at +1, +0.05 eV at −1 and 0.00 eV at −2. HSE06 wasn't run in that cell, and its energies at those charges are given the same changes.", "As the Fermi level rises through the gap, the defect's charge seems to go from +4 to +2, then −1, then −2. (+4/+2) isn't settled: at a charge of +3, no state was found that holds its electron, but with a calculated band mass of 0.37 free-electron masses that would be bound too tightly for a hydrogen-like model. Whatever that state's energy, the charges +4 and +2 cross 0.36 eV above the valence-band top and 5.62 eV below the conduction-band bottom. The charge of +2 may not be stable at all, since the state at a charge of +3 may lie lower. (+2/−1) isn't settled: at a charge of 0, a further hole may well be held like the one before it, but this method can't show by how much. Whatever that state's energy, the charges +1 and −1 cross 0.94 eV above the valence-band top and 5.04 eV below the conduction-band bottom, so the acceptor level is at least that deep. The charge of +2 may not be stable at all, since the state at a charge of 0 may lie lower. (−1/−2) lies 1.66 eV above the valence-band top and 4.33 eV below the conduction-band bottom.", "Counting from the valence-band top, the study from r²SCAN's energies, in the same gap, has (+4/+2) unsettled at 0.07 eV; (+2/−1) unsettled at 0.86 eV; (−1/−2) at 2.43 eV. That study's energy at a charge of −1 isn't plain r²SCAN's, whose self-interaction tends to spread a carrier. The trapped hole's energy is taken from its orbital, as calculated in the same structure without that carrier. Not all of that study's levels are settled.", "At a charge of −2, its 4 nearest O (at first 1.95 Å away) move about 0.05 Å outwards. At a charge of −1, with one unpaired electron and 72% of the atoms' spin on one O, its 4 nearest O (at first 1.95 Å away) move about 0.05 Å outwards. At a charge of +2, with two unpaired electrons and 51% of the atoms' spin on one O, one O atom nearby moves 2.0 Å, into the empty site, and then has 1 O at 1.31 Å. At a charge of +4, one O atom nearby moves 1.8 Å, into the empty site, and then has 2 O at 1.33 to 1.45 Å, while one other O atom moves 1.8 Å towards the site, and 4 atoms have between them formed 3 O–O bonds of 1.33 to 1.45 Å.", "The defect's own relaxation in HSE06 gained 0.06 eV at +4, 0.10 eV at +2, 0.09 eV at +1, 0.29 eV at −1 and 0.00 eV at −2. With self-interaction taken out, the study in r²SCAN traps a hole 2.43 eV from the valence-band top, at a charge of −1. Methods can differ by half an eV or more on such a carrier, even on one structure.", "At a charge of −1 the defect can capture an electron from the conduction-band bottom, which frees 4.33 eV. The atoms then move, by 1.4 amu^½ Å in mass-weighted distance, and give 1.29 eV to phonons, so the emission peaks at 3.04 eV. Of that relaxation, 0.40 eV is the correction for the cell's size, mostly for the ions' polarisation beyond it. The motion and its forces are only those within the cell. By the forces that set off that motion, the phonons' mean energy is 78 meV, and so the Huang–Rhys factor is 16. That makes the band 0.75 eV wide at half its height in the cold, and 0.79 eV at 300 K. The two states' parabolas cross 1.8 eV up, which is the classical barrier to capture without light. Any error in HSE06's gap passes into these energies. Stiff modes rule the phonons' mean energy, so the Huang–Rhys factor is a lower bound. In our one test, HSE06 put the emission of C in GaN 0.6 eV too low.", "These further numbers aren't settled. States at a charge of +3 and 0 aren't counted, since a carrier is held only weakly or loosely, and a distortion that wasn't calculated might trap it. If they are counted, then by HSE06's own states, at +4, +3, +2, +1, 0, −1 and −2, (+4/+3) lies 0.20 eV above the valence-band top, (+3/+2) lies 0.52 eV above the valence-band top, (+2/0) lies 0.88 eV above the valence-band top and (0/−1) lies 1.28 eV above the valence-band top.", "HSE06 often makes so wide a gap too narrow, by a few tenths of an eV or, in the widest, by over 2 eV, so levels may lie further from one edge or both than is given, and one just inside the true gap may be missed."]}, "run_times": {"this_property": ["Our DFT code, r²SCAN single point (14 atoms, 4×4×4 k-mesh): 7 s on 4 vCPUs (Intel Xeon Platinum 8488C).", "Our DFT code, HSE06 single point (14 atoms, 4×4×4 k-mesh): 12 s on 16 vCPUs (AMD EPYC).", "Our DFT code, r²SCAN single point with band energies (14 atoms, 5×5×5 k-mesh, bands at 4 k-points): 7 s on 4 vCPUs (AMD EPYC).", "Our DFT code, r²SCAN DFPT Γ-point phonons, permittivity and Born charges with their ground state (14 atoms, 4×4×4 k-mesh, further k-points of its own for the field's response): 27 s on 4 vCPUs (Intel Xeon 6975P-C).", "pydefect, finite-size charge corrections, 62 runs: 2 to 4 s each on 4 vCPUs, summing to 2.5 min.", "Its runs, timed or not, include those on the perfect crystal, and the semilocal search for the defect's structures."]}}